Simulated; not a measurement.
{"formula": "HfTa3Ga2", "space_group": "Fmm2", "property": "Bader charges", "method": {"name": "r²SCAN, with Bader's analysis of the density", "program": "our DFT code", "known_error": "In our tests on over 100 crystals, our DFT code's and VASP's mean charges of an element differed by 0.01 e in the median, and by about 0.3 e at most, in perchlorates, where our DFT code's match a calculation with all the electrons."}, "notes": ["Sites are numbered by element in the order of the structure's list, and are given only where an element's atoms differ by 0.05 e or more.", "A Bader charge is not an oxidation state: in a salt it's usually smaller, and in an alloy it also counts how the atoms share the space.", "Our own script averages the atoms' charges, and gives any maximum of the density on a bond between two like atoms of a non-metal or metalloid to those atoms.", "Electrons between the atoms, as in an electride, count as an atom's unless the density has a maximum there.", "The values leave out spin–orbit coupling."], "structure": {"cell": {"a": 5.136, "b": 9.044, "c": 8.941}, "sites": [["Hf", "4a", 0, 0, 0], ["Ta", "4a", 0, 0, 0.3143], ["Ta", "8c", 0, 0.1541, 0.6539], ["Ga", "8b", 0.25, 0.25, 0.4025]], "relaxed_in": "r²SCAN", "starting_structure": "a calculated one from the Open Quantum Materials Database"}, "values": {"mean_charges_e": {"Hf": 1.26, "Ta": 0.41, "Ga": -1.25}, "charges_of_unlike_sites_e": {"Ta1": 0.35, "Ta2": 0.44}, "mean_basin_volumes_Å3": {"Hf": 14.7, "Ta": 18.3, "Ga": 17.1}}, "ground_state": {"method": "r²SCAN", "program": "our DFT code", "energy_above_hull_meV_per_atom": 21, "magnetic_order": "none"}, "run_times": {"this_property": ["Our DFT code, r²SCAN single point with Bader charges (6 atoms, 864 k-points): 48 s on 4 vCPUs (AMD EPYC)."]}}